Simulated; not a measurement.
{"formula": "C2H8Co3O10S2", "space_group": "P2_1/c", "property": "effective masses", "method": {"name": "r²SCAN+rVV10 without spin–orbit coupling or phonons, as the bare bands' conductivity masses, averaged over each edge's carriers at 300 K", "program": "The DFT code and BoltzTraP2 26.3.1"}, "notes": ["A carrier's mass is the harmonic mean over directions.", "The distance to the next band is the least at one k-point, among the states within 0.1 eV of the edge.", "The moments are held in their order, which a real crystal may have lost at 300 K. Another order, even of nearly the same energy, can halve or double a heavy mass.", "Values are capped at 50 mₑ. A heavier mass is only rough, and the interpolation's noise can make it far too light.", "Coordinates of k are in the reciprocal axes of the conventional cell.", "The remaining notes are on the crystal's structure and ground state.", "Without a U, the gap in r²SCAN+rVV10 of a compound with moments on an open d shell can be several times too narrow.", "r²SCAN+rVV10 can choose the wrong magnetic order, or give one to a crystal that really has none."], "caution": "Some of these results are doubtful; see the notes after them.", "structure": {"cell": {"a": 8.928, "b": 5.148, "c": 9.96, "beta": 92.66}, "sites": [["Co", "2a", 0, 0, 0], ["Co", "4e", 0.0823, 0.0228, 0.3599], ["H", "4e", 0.1573, 0.7323, 0.6709], ["H", "4e", 0.1955, 0.1532, 0.5948], ["H", "4e", 0.4178, 0.5217, 0.6328], ["H", "4e", 0.4922, 0.2712, 0.0664], ["C", "4e", 0.4976, 0.5597, 0.4305], ["O", "4e", 0.0582, 0.6585, 0.6823], ["O", "4e", 0.0963, 0.16, 0.552], ["O", "4e", 0.211, 0.6478, 0.4205], ["O", "4e", 0.2945, 0.2192, 0.3457], ["O", "4e", 0.3361, 0.6009, 0.2082], ["S", "4e", 0.3227, -0.0009, 0.8442]], "relaxed_in": "r²SCAN+rVV10", "starting_structure": "a measured one from the Crystallography Open Database"}, "values": {"electron_mass_mₑ": 36, "electron_masses_by_direction_mₑ": {"along b": 13, "along c": "over 50", "normal to the bc plane": "over 50"}, "electron_density_of_states_mass_mₑ": 14, "effective_density_of_conduction_states_at_300_K_per_cm3": 1.4e+21, "conduction_bottom_at": "zone-boundary point k = (0, 0.5, 0)", "distance_to_the_next_conduction_band_of_its_spin_eV": 0.09, "hole_mass_mₑ": 18, "hole_masses_by_direction_mₑ": {"along b": 6.3, "along c": "over 50", "normal to the bc plane": "over 50"}, "hole_density_of_states_mass_mₑ": 12, "effective_density_of_valence_states_at_300_K_per_cm3": 9.9e+20, "valence_top_at": "zone-boundary point k = (0.5, 0.5, −0.5)", "distance_to_the_next_valence_band_of_its_spin_eV": 0.16}, "ground_state": {"method": "r²SCAN+rVV10", "program": "dft", "energy_above_hull_meV_per_atom": 152, "magnetic_order": "antiferromagnetic"}, "notes_on_the_results": {"notes": ["Electrons, whose edge lies at the zone-boundary point k = (0, 0.5, 0): 12.7 mₑ along b, 200 along c and 3800 normal to the bc plane, with a harmonic mean of 35.7. Their density-of-states mass, with all bands and valleys, is 14.5 mₑ. At the edge's own wavevector, the next band of its spin lies 0.21 eV higher. Among the states within 0.1 eV of the edge, that vertical distance falls to about 0.09 eV.", "Holes, whose edge lies at the zone-boundary point k = (0.5, 0.5, −0.5): 6.35 mₑ along b, 200 along c and 1500 normal to the bc plane, with a harmonic mean of 18.4. Their density-of-states mass, with all bands and valleys, is 11.6 mₑ. At the edge's own wavevector, the next band of its spin lies 0.28 eV lower. Among the states within 0.1 eV of the edge, that vertical distance falls to about 0.16 eV.", "HSE06 puts the conduction bottom at zone-boundary point k = (0.5, 0.5, −0.5), so the electrons' masses may differ from these.", "The gap of these bands, 1.35 eV, is well under HSE06's, 4.45, but HSE06 can overstate the gaps of such compounds, so either may be the nearer."], "on_the_method": {"known_error": "We have no test on magnets or on bands as narrow as its electrons' and holes', whose masses depend strongly on the functional, and whose real carriers often hop as small polarons."}}, "run_times": {"this_property": ["r²SCAN+rVV10 single point with band energies, 4 runs (50 atoms, 90 k-points, spin-polarised): from 1.8 min (bands at 62 k-points) to 3.5 min (bands at 255 k-points) on 16 vCPUs, summing to 11 min.", "BoltzTraP2, band interpolation and Boltzmann transport (50 atoms, 16 bands, 277 irreducible k-points): 7 s on 4 vCPUs (AMD EPYC).", "Together these used 2.9 vCPU-hours."]}}